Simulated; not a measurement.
{"formula": "DyCr2Si2", "space_group": "I4/mmm", "property": "altermagnetism and spin splitting", "method": {"name": "r²SCAN", "program": "our DFT code", "known_error": "Its classing of a given order agreed with a second analysis for all 137 antiferromagnets in our tests, so it is as sure as the calculated order and structure."}, "notes": ["In the calculated order, spins are opposed in all of the Cr–Cr pairs at 2.81 Å and in none at 3.97 Å. The real crystal's pattern can be another.", "The class leaves out the moments of the 4f electrons that are held in the core, and so holds only while those have no order of their own.", "The remaining notes are on the crystal's structure and ground state.", "Dy is calculated as trivalent, with its 4f electrons held in the core, so their moment and levels are left out. Its PAW file is pslibrary's, regenerated with an added f projector that was set by agreement with VASP.", "r²SCAN can give a metal moments that are too large, or that the real one lacks, and can choose the wrong order.", "r²SCAN's large moments on Cr made several metals' volumes over 5% too large in our tests."], "structure": {"cell": {"a": 3.971, "c": 10.689}, "sites": [["Dy", "2a", 0, 0, 0], ["Cr", "4d", 0, 0.5, 0.25], ["Si", "4e", 0, 0, 0.3888]], "relaxed_in": "r²SCAN", "starting_structure": "a calculated one from the Materials Project"}, "values": {"is_altermagnet_without_4f_moments": false, "largest_spin_moment_within_a_sphere_without_4f_moments_μB": 2.87}, "ground_state": {"method": "r²SCAN", "program": "our DFT code", "energy_above_hull_meV_per_atom": 0, "magnetic_order_without_4f_moments": "antiferromagnetic"}, "notes_on_the_results": {"notes": ["It isn't an altermagnet, since an inversion takes one spin's atoms to the other's, which makes the two spins' bands the same at every k-point. None of the orders that were searched is one."]}}